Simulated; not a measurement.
{"formula": "PdSeBr2", "space_group": "P-1", "property": "effective masses", "method": {"name": "r²SCAN+rVV10 without spin–orbit coupling or phonons, as the bare bands' conductivity masses, averaged over each edge's carriers at 300 K", "program": "The DFT code and BoltzTraP2 26.3.1", "known_error": "In our tests against HSE06 with spin–orbit coupling, r²SCAN's mean masses were 8% off for the electrons of 12 semiconductors and 13% off for the holes of nine, which were mostly too light."}, "notes": ["A carrier's mass is the harmonic mean over directions.", "The distance to the next band is the least at one k-point, among the states within 0.1 eV of the edge.", "Coordinates of k are in the reciprocal axes of the conventional cell."], "caution": "Some of these results are doubtful; see the notes after them.", "values": {"electron_mass_mₑ": 0.72, "electron_masses_by_direction_mₑ": {"at 20° from the normal to the ac plane": 0.45, "at 16° from c": 0.96, "at 16° from a": 1.1}, "electron_mass_within_layers_mₑ": 0.71, "electron_density_of_states_mass_mₑ": 1.1, "effective_density_of_conduction_states_at_300_K_per_cm3": 3e+19, "conduction_bottom_at": "near k = (−0.46, 0.07, 0.08)", "distance_to_the_next_conduction_band_eV": 0.01, "hole_mass_mₑ": 1.3, "hole_masses_by_direction_mₑ": {"at 17° from [11−1]": 0.53, "at 13° from [011]": 3.5, "at 23° from [1−11]": 5.7}, "hole_mass_within_layers_mₑ": 1.5, "hole_density_of_states_mass_mₑ": 3.8, "effective_density_of_valence_states_at_300_K_per_cm3": 1.8e+20, "valence_top_at": "near k = (−0.04, 0.07, 0.01)", "distance_to_the_next_valence_band_eV": 0.01}, "structure": {"cell": {"a": 4.019, "b": 6.687, "c": 8.222, "alpha": 69.68, "beta": 80.46, "gamma": 81.23}, "sites": [["Pd", "2i", 0.2401, 0.2447, -0.002], ["Se", "2i", 0.3447, 0.0034, 0.8313], ["Br", "2i", 0.1385, 0.467, 0.199], ["Br", "2i", 0.3225, 0.7965, 0.4277]], "relaxed_in": "r²SCAN+rVV10", "starting_structure": "a calculated one, made by putting other elements into a structure from the Materials Project or the Crystallography Open Database and relaxing it with the learned potential PET-OMat"}, "ground_state": {"method": "r²SCAN+rVV10", "program": "dft", "energy_above_hull_meV_per_atom": 8, "magnetic_order": "none"}, "notes_on_the_results": {"notes": ["HSE06 puts the valence top at zone-boundary point k = (0.5, 0.5, 0.5), so the holes' masses may differ from these.", "The remaining notes are on the crystal's structure and ground state.", "In our tests on compounds of Rh, Ir, Pd, Pt or Au with oxygen or a halogen, so narrow a gap in r²SCAN+rVV10 was typically 45 to 65% narrower than HSE06's, which may itself be too wide."]}, "run_times": {"this_property": ["r²SCAN+rVV10 single point with band energies, 5 runs (8 atoms, 60 k-points): from 7 s (bands at 146 k-points) to 12 s (bands at 320 k-points) on 16 vCPUs, summing to 51 s.", "r²SCAN+rVV10 single point with band energies (8 atoms, 60 k-points, bands at 2 k-points): 7 s on 4 vCPUs (AMD EPYC).", "BoltzTraP2, band interpolation and Boltzmann transport (8 atoms, 5 bands, 669 irreducible k-points): 16 s on 4 vCPUs (AMD EPYC).", "Together these used 15 vCPU-minutes."]}}